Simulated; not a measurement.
{"formula": "V2Ni6Rh", "space_group": "C2/m", "property": "relaxed structure and formation energy", "method": {"name": "r²SCAN", "program": "dft", "known_error": "On alloys and other crystals with few anions or none in our tests, it missed measured formation enthalpies by 0.05 eV per atom and volumes by 1.5% on average. Its competing phases and elements may have used any of our builds. Put on one zero, their energies agreed within 0.13 meV per atom in nine of ten, but about one magnetic run in fifty ended in another state."}, "notes": ["A learned potential took the relaxation's first steps, and DFT finished it. No distortion of lower symmetry was looked for, except any that an order of spins or orbitals brings, so the crystal may be unstable against one.", "The hull is built from a list of measured and predicted phases of these elements, in the same method. Most of those were relaxed by a learned potential and then loosely by DFT, which in a few left the potential's cell as it was.", "In our tests the cohesive energies of 22 transition metals missed by 0.4 eV per atom on average, and a compound carries its elements' errors in proportion.", "The states at the Fermi level are averaged over about 0.1 eV.", "A label such as Ni1 counts that element's sites, in the structure's order.", "The formation energy is relative to bcc V, ferromagnetic fcc Ni and fcc Rh.", "Our list of phases has no other structure of this formula, so none was compared."], "structure": {"cell": {"a": 8.088, "b": 3.51, "c": 7.574, "beta": 109.89}, "sites": [["V", "4i", 0.3266, 0, 0.7685], ["Ni", "4i", 0.0002, 0, 0.3368], ["Ni", "4i", 0.3324, 0, 0.1145], ["Ni", "4i", 0.334, 0, 0.4466], ["Rh", "2a", 0, 0, 0]], "relaxed_in": "r²SCAN", "before_relaxation": {"source": "a calculated one from the Alexandria database", "space_group": "C2/m", "cell": {"a": 8.157, "b": 3.56, "c": 7.652, "beta": 109.59}, "sites": [["V", "4i", 0.327, 0, 0.769], ["Ni", "4i", 0.0001, 0, 0.3366], ["Ni", "4i", 0.3327, 0, 0.1147], ["Ni", "4i", 0.3339, 0, 0.4466], ["Rh", "2a", 0, 0, 0]]}}, "values": {"formation_energy_eV_per_atom": -0.194, "energy_above_hull_meV_per_atom": 34, "cohesive_energy_eV_per_atom": 4.94, "band_gap_eV": 0.0, "states_at_fermi_level_per_eV_per_atom": 1.0, "unenhanced_sommerfeld_coefficient_mJ_per_K2_per_mol_of_atoms": 2.35, "density_g_per_cm3": 9.15, "volume_Å3_per_atom": 11.23, "magnetic_order": "none", "dimensions_of_bonding": 3, "is_polar": false, "nearest_neighbours_Å": {"V–Ni": 2.45, "Ni–Ni": 2.46, "Ni–Rh": 2.53}, "neighbours": {"V": "10 Ni at 2.45 to 2.61 Å and 2 Rh at 2.54 Å [cuboctahedron]", "Ni1": "8 Ni at 2.46 to 2.54 Å, 3 V (1 at 2.49 and 2 at 2.54 Å) and 1 Rh at 2.55 Å [cuboctahedron]", "Ni2": "5 Ni (2 at 2.49 and 3 at 2.51 Å), 4 V (2 at 2.51, 1 at 2.59 and 1 at 2.61 Å) and 3 Rh (1 at 2.53 and 2 at 2.54 Å) [cuboctahedron]", "Ni3": "3 V (2 at 2.45 and 1 at 2.46 Å) and 9 Ni at 2.46 to 2.54 Å [cuboctahedron]", "Rh": "8 Ni (2 at 2.53, 4 at 2.54 and 2 at 2.55 Å) and 4 V at 2.54 Å [cuboctahedron]"}, "shortest_distances_of_other_pairs_Å": {"V–V": 3.51, "Rh–Rh": 3.51}, "lowest_mixture_of_other_formulas": [{"formula": "VNi3", "space_group": "I4/mmm", "share_of_atoms": 0.741, "formation_energy_eV_per_atom": -0.223, "structure_is_from": "the Materials Project"}, {"formula": "VRh3", "space_group": "P6_3/mmc", "share_of_atoms": 0.148, "formation_energy_eV_per_atom": -0.424, "structure_is_from": "the Materials Project"}, {"formula": "Ni", "share_of_atoms": 0.111}], "energy_above_that_mixture_meV_per_atom": 34}, "notes_on_the_results": {"notes": ["The VRh₃ in the mixture lies 9 meV per atom below a measured form, which is in space group Pm-3m (COD 1523066).", "No lower state came from starting with parallel or opposed spins."]}, "run_times": {"relaxation_and_ground_state": ["The learned potential PET-OMat, first guess at the structure, which DFT may not use (9 atoms): 10 s on 4 vCPUs (AMD EPYC).", "r²SCAN single point, 2 runs (9 atoms): 17 s (480 k-points, light settings) and 20 s (98 k-points, spin-polarised) on 4 vCPUs (AMD EPYC).", "r²SCAN single point, 18 runs (9 atoms): from 10 s to 22 s (both of those: 480 k-points, spin-polarised, light settings) on 16 vCPUs, summing to 4.6 min.", "r²SCAN relaxation (9 atoms, 384 k-points, 6 steps): 15 s on 16 vCPUs (AMD EPYC).", "r²SCAN single point with band energies (9 atoms, 480 k-points, bands at 614 k-points): 15 s on 16 vCPUs (AMD EPYC).", "Together these used 84 vCPU-minutes."]}}